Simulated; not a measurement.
{"formula": "Ba2SiS4", "space_group": "Pnma", "property": "Seebeck coefficient against doping and temperature", "of": {"carriers": "electrons"}, "method": {"name": "Boltzmann equation at a constant relaxation time, on r²SCAN's bands with spin–orbit coupling and without rVV10", "program": "The DFT code and BoltzTraP2 26.3.1", "known_error": "In our only tests with gaps over 1 eV in r²SCAN, on three oxides and TiCoSb, whose gaps reach 2.2 eV, it fell short of all 14 measured coefficients, typically by a third. Our checks add no k-points between the lines that a note describes, so a value can occasionally be off by several times what they show, above all where many bands cross near an edge, as in a supercell."}, "notes": ["Each mass is that of one parabolic band with as many electrons and the same conductivity or Seebeck coefficient.", "The values without an axis are for grains of all orientations side by side.", "While one sign of carrier conducts, the coefficient depends on how the relaxation time changes with energy, and not on its length. The second set of values has scattering in proportion to the density of states, which in doped crystals missed measurements by more, nearly always falling short, and sometimes had the wrong sign.", "The highest power factor is sought among the dopings of 10¹⁷ to 10²¹ per cm³ that give the coefficient the carriers' own sign, and leave the Fermi level within 0.5 eV of the gap.", "Doping only moves the Fermi level in the static crystal's bands, which is crude at 10²¹ per cm³. Phonon drag and polarons are left out, and whether the crystal can be so doped or so heated isn't calculated.", "The remaining notes are on the crystal's structure and ground state.", "The gap in r²SCAN+rVV10 is typically 20 to 30% too narrow, by our tests."], "structure": {"cell": {"a": 8.924, "b": 6.758, "c": 12.035}, "sites": [["Ba", "4c", 0.0204, 0.25, 0.1709], ["Ba", "4c", 0.367, 0.25, 0.911], ["Si", "4c", 0.2677, 0.25, 0.5759], ["S", "4c", 0.003, 0.25, 0.9024], ["S", "4c", 0.1911, 0.25, 0.409], ["S", "8d", 0.1747, 0.5058, 0.6475]], "relaxed_in": "r²SCAN+rVV10", "starting_structure": "a calculated one from the Materials Project"}, "values": {"net_doping_per_cm3": [1e+18, 1e+19, 1e+20, 1e+21], "seebeck_coefficient_microvolt_per_K": {"300 K": [-549, -352, -165, -33], "600 K": [-635, -437, -243, -86], "900 K": [-697, -499, -304, -135]}, "seebeck_coefficient_with_scattering_by_density_of_states_microvolt_per_K": {"300 K": [-499, -302, -120, 21], "600 K": [-577, -379, -185, -11], "900 K": [-629, -431, -234, -53]}, "seebeck_coefficient_by_axis_microvolt_per_K": {"a": {"300 K": [-579, -382, -194, -71], "600 K": [-687, -489, -296, -150], "900 K": [-770, -572, -377, -208]}, "b": {"300 K": [-540, -343, -158, -21], "600 K": [-622, -424, -230, -69], "900 K": [-680, -482, -286, -116]}, "c": {"300 K": [-560, -362, -172, -35], "600 K": [-640, -442, -247, -78], "900 K": [-692, -493, -297, -118]}}, "conductivity_over_relaxation_time_1e18_per_ohm_m_s": {"300 K": [0.036, 0.36, 3.6, 22], "600 K": [0.03, 0.3, 2.9, 19], "900 K": [0.022, 0.22, 2.1, 16]}, "conductivity_over_relaxation_time_by_axis_1e18_per_ohm_m_s": {"a": {"300 K": [0.0087, 0.088, 0.96, 9.9], "600 K": [0.0097, 0.098, 0.99, 9.7], "900 K": [0.0098, 0.098, 0.98, 9.6]}, "b": {"300 K": [0.07, 0.7, 6.6, 34], "600 K": [0.053, 0.53, 5.0, 29], "900 K": [0.037, 0.36, 3.5, 23]}, "c": {"300 K": [0.03, 0.31, 3.1, 22], "600 K": [0.027, 0.27, 2.6, 18], "900 K": [0.02, 0.2, 1.9, 14]}}, "fermi_level_above_the_conduction_band_bottom_eV": {"300 K": [-0.1, -0.04, 0.04, 0.19], "600 K": [-0.26, -0.14, -0.02, 0.16], "900 K": [-0.46, -0.28, -0.09, 0.12]}, "conductivity_mass_in_electron_masses": {"300 K": [0.78, 0.78, 0.79, 1.3], "600 K": [0.95, 0.95, 0.99, 1.5], "900 K": [1.3, 1.3, 1.3, 1.8]}, "seebeck_mass_in_electron_masses": {"300 K": [1.5, 1.5, 1.5, 1.1], "600 K": [1.5, 1.5, 1.5, 1.5], "900 K": [1.6, 1.6, 1.6, 1.8]}, "highest_power_factor_over_relaxation_time_1e10_W_per_m_K2_s": {"300 K": 9.8, "600 K": 19, "900 K": 29}, "doping_at_that_power_factor_per_cm3": {"300 K": 1e+20, "600 K": 3e+20, "900 K": 6e+20}, "seebeck_coefficient_at_that_power_factor_microvolt_per_K": {"300 K": -151, "600 K": -168, "900 K": -166}, "gap_of_these_bands_eV": 3.54}, "ground_state": {"method": "r²SCAN+rVV10", "program": "dft", "energy_above_hull_meV_per_atom": 0, "magnetic_order": "none"}, "notes_on_the_results": {"notes": ["The bands have a gap of 3.54 eV, against a gap of 3.54 eV without spin–orbit coupling.", "The sums count the calculated bands' states within 1.2 eV of the band edges, with BoltzTraP2's limit on the Fermi function's argument (fd._FD_XMAX) set to 60. For the second set, our script finds the mean squared velocity at each energy in bins of 0.005 meV, on up to eight randomly shifted k-meshes.", "BoltzTraP2 interpolated the bands from 648 k-points that symmetry leaves distinct, and misses further points near the edges by about 1 meV. The crystal's lattice planes lie up to 12.0 Å apart, so each k-point near a band edge was put on a line of 16 across the zone, at right angles to those planes. As a check, the sums were repeated with lines of half as many, and with a Fourier series that is smoother from one line to the next, each time with other random shifts. That changes the given tables of Seebeck coefficients and conductivities by 3% or less, with a coefficient's size taken as at least 86 μV/K and at most 500."]}, "run_times": {"this_property": ["r²SCAN single point (28 atoms, 18 k-points): 14 s on 4 vCPUs (AMD EPYC).", "r²SCAN single point (28 atoms, 48 k-points): 10 s on 16 vCPUs (AMD EPYC).", "r²SCAN single point with band energies, 3 runs (28 atoms, 18 k-points): from 9 s (bands at 27 k-points) to 18 s (bands at 45 k-points) on 16 vCPUs (AMD EPYC), summing to 38 s.", "r²SCAN+SOC single point with band energies, 3 runs (28 atoms, 18 k-points): from 31 s (bands at 16 k-points) to 2.2 min (bands at 107 k-points) on 16 vCPUs (AMD EPYC), summing to 4.7 min.", "r²SCAN+SOC single point with band energies, 3 runs (28 atoms, 18 k-points): from 4.1 min to 10 min (both of those: bands at 157 k-points) on 16 vCPUs (Intel Xeon), summing to 19 min.", "BoltzTraP2, band interpolation and Boltzmann transport, 3 runs (28 atoms, 34 bands): from 37 s to 45 s (both of those: 648 irreducible k-points) on 4 vCPUs (AMD EPYC), summing to 2.1 min.", "Together these used 6.8 vCPU-hours."]}}